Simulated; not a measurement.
{"formula": "VO", "space_group": "Pmmn", "property": "magnetic ordering temperature, exchange couplings and magnons", "method": {"name": "r²SCAN linear response, with a classical Monte Carlo", "program": "The DFT code and UppASD 6.0.2"}, "notes": ["The spins are turned slightly, with all the electrons free to relax, and the energy is mapped on E = −Σ J e·e over pairs of unit vectors, so a positive J favours parallel spins.", "The magnons are from linear spin-wave theory without anisotropy.", "The response leaves out the U with which the crystal was relaxed.", "The Curie–Weiss temperature is much rougher than an ordering temperature, and can have the wrong sign where couplings compete.", "A coupling's neighbours are the number of such pairs that an atom of its first site has, on average.", "With the same couplings, quantum spins S would have mean-field and Curie–Weiss temperatures (S + 1)/S times as large as these classical ones.", "The remaining notes are on the crystal's structure and ground state.", "In our tests on oxides, the gap in r²SCAN with a U missed measured ones by 0.5 eV on average, and was about as often too wide as too narrow.", "r²SCAN+U can choose the wrong magnetic order, or give one to a crystal that really has none."], "caution": "The crystal's structure or ground state is in some doubt; see the notes after the results.", "values": {"neel_temperature_K": 717, "mean_field_temperature_K": 1170, "curie_weiss_temperature_K": -1830, "model_keeps_the_order": true, "magnon_bandwidth_meV": 271, "fastest_magnon_speed_km_per_s": 73, "slowest_magnon_speed_km_per_s": 23, "mean_spins_with_what_they_induce_μB": {"V": 2.65}, "chief_couplings": [{"pair": "V–V", "distance_Å": 2.95, "neighbours": 6, "spins": "opposed", "J_meV": -64.4}, {"pair": "V–V", "distance_Å": 3.15, "neighbours": 2, "spins": "parallel", "J_meV": -21.7}, {"pair": "V–V", "distance_Å": 3.15, "neighbours": 4, "spins": "parallel", "J_meV": -12.0}, {"pair": "V–V", "distance_Å": 4.3, "neighbours": 2, "spins": "parallel", "J_meV": 4.6}, {"pair": "V–V", "distance_Å": 5.34, "neighbours": 8, "spins": "half opposed", "J_meV": -1.3}, {"pair": "V–V", "distance_Å": 5.34, "neighbours": 4, "spins": "opposed", "J_meV": -0.4}, {"pair": "V–V", "distance_Å": 5.92, "neighbours": 2, "spins": "parallel", "J_meV": 3.7}]}, "structure": {"origin_choice": 2, "cell": {"a": 3.149, "b": 4.299, "c": 2.958}, "sites": [["V", "2a", 0.25, 0.25, 0.2146], ["O", "2b", 0.25, 0.75, 0.2818]], "relaxed_in": "r²SCAN+U (U = 1 eV on V)", "starting_structure": "a calculated one from the Materials Project"}, "ground_state": {"method": "r²SCAN+U", "program": "dft", "energy_above_hull_meV_per_atom": 0, "magnetic_order": "antiferromagnetic"}, "notes_on_the_results": {"notes": ["In this calculation it is an insulator.", "All of one atom's couplings add up to: V +302 meV. In such a sum each counts as positive where it favours this order. The model fades them out between 7 and 14 Å, and each sum is of the faded ones, though the chief couplings are given whole. In the model, parallel spins lie 387 meV per spin above this order, with the structure held.", "In the model this order is stable against every small turn, so no spiral, canting or other order lies lower.", "The response is on a k-mesh of 315 points, with a smearing of 0.05 eV.", "The remaining notes are on the crystal's structure and ground state.", "The crystal's relaxation began in space group P4/nmm with 4 atoms in the primitive cell, and didn't keep that symmetry.", "The lowest calculated mixture of competing phases rests on the fitted energy of V, with which that metal's compounds are usually off by 0.1 eV for each of its atoms, and seldom by over 0.3. Alloys and other metal-rich compounds of V are left out in r²SCAN+U, and one of them might lower the mixture."]}, "run_times": {"this_property": ["r²SCAN single point (8 atoms, 200 k-points, spin-polarised, light settings): 6 s on 4 vCPUs (AMD EPYC).", "r²SCAN single point with exchange couplings (8 atoms, 315 k-points, spin-polarised): 5.7 min on 4 vCPUs (Intel Xeon).", "UppASD, classical Heisenberg Monte Carlo temperature scan with the model's ground state and spin waves (4 spins and 1,164 couplings per cell, supercells of some thousands of spins): 6.7 min on 2 vCPUs (AMD EPYC).", "Together these used 36 vCPU-minutes."]}}